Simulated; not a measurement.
{"formula": "KTlBr2", "space_group": "P4/mmm", "property": "band gap", "method": {"name": "HSE06, without phonons or spin–orbit coupling, but for the values that name the coupling", "program": "dft", "known_error": "In our tests on ten halides of Tl or Pb, HSE06 without spin–orbit coupling missed the measured gap by 0.3 eV on average, either way."}, "notes": ["The change that spin–orbit coupling makes to the gap is from HSE06 made self-consistent with it.", "In our tests on five halides of Tl or Pb, HSE06's gap with the coupling was 0.4 to 1.0 eV narrower than the measured one."], "structure": {"cell": {"a": 4.649, "c": 6.568}, "sites": [["K", "1a", 0, 0, 0], ["Tl", "1d", 0.5, 0.5, 0.5], ["Br", "1b", 0, 0, 0.5], ["Br", "1c", 0.5, 0.5, 0]], "relaxed_in": "r²SCAN+rVV10", "starting_structure": "a calculated one from the Open Quantum Materials Database"}, "values": {"band_gap_eV": 3.06, "gap_type": "direct", "valence_top_at": "R", "conduction_bottom_at": "R", "least_direct_gap_eV": 3.06, "band_gap_with_spin_orbit_eV": 2.67, "least_direct_gap_with_spin_orbit_eV": 2.67}, "ground_state": {"method": "r²SCAN+rVV10", "program": "dft", "energy_above_hull_meV_per_atom": 14, "band_gap_eV": 2.67, "band_gap_with_spin_orbit_eV": 2.28, "magnetic_order": "none"}, "run_times": {"this_property": ["HSE06 single point, 2 runs (4 atoms): 5 s (64 k-points) and 6 s (32 k-points) on 16 vCPUs (AMD EPYC).", "HSE06+SOC single point (4 atoms, 32 k-points): 14 s on 16 vCPUs (AMD EPYC).", "Together these used 6.7 vCPU-minutes."]}}